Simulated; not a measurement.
{"formula": "GeSi3O8", "space_group": "P3_221", "property": "Pockels effect", "method": {"name": "r²SCAN perturbation theory for χ⁽²⁾, the Raman tensors, the Born charges and the vibrations at Γ, in a clamped cell at 0 K and at low optical frequency", "program": "The DFT code, with our own scripts for combining those by Veithen, Gonze and Ghosez's formula", "known_error": "In our tests on ten bulk crystals with gaps over 1.5 eV in r²SCAN, a main entry was typically 16% from the measured one and 0.6 to 1.3 times it, but three or four times off against films of AlN and GaN, and other entries were rougher."}, "notes": ["r is in Voigt's notation, with x along a and z along c. Symmetry gives the entries that aren't listed, and all change sign in the inverted crystal.", "Each largest value is over all polarisations of the light and directions of the field. The field's sense, which isn't given, is the one that makes r positive, and its parts' signs follow that.", "A field E changes the refractive index n by −n³rE/2.", "A direction in square brackets is a lattice vector's.", "The remaining notes are on the crystal's structure and ground state.", "The gap in r²SCAN is typically 20 to 30% too narrow, by our tests."], "structure": {"cell": {"a": 9.877, "c": 5.465}, "sites": [["Ge", "3a", 0.2359, 0, "2/3"], ["Si", "3a", 0.7296, 0, "2/3"], ["Si", "6c", 0.232, 0.5026, 0.6811], ["O", "6c", 0.0582, 0.8527, 0.5585], ["O", "6c", 0.0658, 0.3701, 0.5717], ["O", "6c", 0.1408, 0.7072, 0.2306], ["O", "6c", 0.2095, 0.6407, 0.7957]], "relaxed_in": "r²SCAN", "starting_structure": "an ordered model of a disordered alloy, made by putting other elements into a structure from the Materials Project or the Crystallography Open Database and relaxing it with the learned potential PET-OMat"}, "values": {"largest_r_pm_per_V": 0.5, "largest_n3r_pm_per_V": 1.96, "largest_n3r_over_the_permittivity_along_the_field_pm_per_V": 0.41, "of_the_largest_r": {"light_polarised": "along [1 −1 −1]", "field": "along [110]", "electrons_part_pm_per_V": 0.35, "ions_part_pm_per_V": 0.14, "clamped_permittivity_along_the_field": 4.74, "vibrations_that_give_most": [{"frequency_cm-1": 357, "part_pm_per_V": 0.06, "kinetic_energy": "72% on O and 25% on Si"}, {"frequency_cm-1": 1001, "part_pm_per_V": -0.06, "kinetic_energy": "76% on O and 22% on Si"}, {"frequency_cm-1": 286, "part_pm_per_V": 0.06, "kinetic_energy": "71% on O and 24% on Ge"}]}, "r_pm_per_V": {"r11": -0.45, "r41": -0.15}, "electrons_parts_pm_per_V": {"r11": -0.39, "r41": 0.0}, "ions_parts_pm_per_V": {"r11": -0.06, "r41": -0.15}, "refractive_indices_for_light_polarised": {"across c": 1.578, "along c": 1.59}}, "ground_state": {"method": "r²SCAN", "program": "dft", "energy_above_hull_meV_per_atom": 22, "magnetic_order": "none"}, "notes_on_the_results": {"notes": ["The electrons' response keeps r²SCAN's own gap, which is about 5.8 eV on its k-mesh, though a mesh can miss the band edges. The cell is clamped, as above its acoustic resonances, so the part that a piezoelectric strain adds is left out.", "The product n³r is largest for about the same light and field as r.", "The ratio of n³r to the clamped permittivity along the field is largest for about the same light and field as r."]}, "run_times": {"this_property": ["r²SCAN DFPT Raman tensors and χ⁽²⁾ with their ground state (36 atoms, 12 k-points, 16-point k-mesh for the density and further k-points of its own for the field's response): 93 s on 16 vCPUs (AMD EPYC).", "r²SCAN DFPT Γ-point phonons, permittivity and Born charges with their ground state (36 atoms, 36 k-points, further k-points of its own for the field's response): 1.9 min on 16 vCPUs (AMD EPYC).", "Together these used 56 vCPU-minutes."]}}